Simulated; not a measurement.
{"material": "amorphous Hf₀.₆Al₀.₄O₁.₈ on monolayer MoTe₂", "family": "amorphous insulators on monolayer channels", "design": {"channel": "MoTe2", "host": "Hf", "guest": "Al", "share": 0.4, "nitrogen": 0}, "what": "one periodic stack of amorphous Hf₀.₆Al₀.₄O₁.₈ and monolayer MoTe₂, with two interfaces", "formula": "Al20Hf30Mo12H8O94Te24", "method": "A stack is periodic, with one perfect trigonal prismatic sheet of 12 formula units between the two faces of a film of the insulator. The film was melted and quenched alone by the learned potential PET-MAD, with every mass set to 25 u, and four hydrogens on each face, which extra anions balance (two H₂O in an oxide). Restraints kept it within 21 Å, the anions apart, and each hydrogen on an anion near its face. That potential, with D3's dispersion, laid the sheet on the film and set the stack's height. Then r²SCAN+rVV10 relaxed its atoms for up to about eight steps at Γ, and r²SCAN at one other k-point lined up the sheet and the film's middle by the potentials at their atoms. The insulator's edges are medians over 6 cells of the glass alone, which PET-MAD quenched and r²SCAN relaxed. They are from PBE0 with 1/ε∞ of exact exchange, in one snapshot of PET-MAD's zero-point and 300 K vibrations. The sheet is cut from the 2H crystal, as r²SCAN+rVV10 relaxes that. Its edges are the free sheet's in HSE06, each moved as spin–orbit coupling moves r²SCAN's. The code is our DFT code, but for the crystal, the spin–orbit shifts and the glass's ε∞, which are VASP's.", "check_against_measurements": {"summary": "This method failed its check, against 20 barriers for holes by photoemission on MoS₂ and WS₂ of one or more layers. A change of insulator was 1.31 eV off (root mean square), where 0.5 was allowed and predicting no change gives 1.28. The values were 1.0 eV off, and the worst, one each of TiO₂ and ZnO, 2.5 eV. Three changes of channel on silica were 0.95 eV off, against 0.57. Six conduction edges by internal photoemission were from 0.4 eV too low to 1.4 eV too high. These figures are from before hydrogen was tethered to the anions in the melt. The channel's gap, which the barrier for electrons subtracts, is unchecked, as are the density, the permittivity and the bonds.", "properties": {}}, "caveats": ["The barriers rest on the dipoles of the film's faces, which the potential and the assumed amount of hydrogen set, and the standard errors leave that out. The potential feels no long-range field, and nothing keeps a film unpolarised. So a stack's barriers are for the film's middle, between faces whose own can differ by 2 eV. An insulator that is grown on a sheet may meet it quite differently, and its screening of the sheet's gap isn't included.", "A stack has a gap if r²SCAN gives it over 0.3 eV at its one k-point. The others are averaged in, and the mean is unsound if they are the majority.", "By our own rule, a cell is partly crystallised if its cations' strongest Bragg peak is over half a perfect crystal's. Glassy ones have 0.15 to 0.4 of it, and some lie between.", "The hybrid's gaps of these glasses can miss those of real films by about 2 eV either way. Silica's is 9.9 eV against a measured 8.9 (Afanas'ev and Stesmans, 2000).", "The quick quench leaves defects in some films, such as molecules of water, or silicon with under four anions."], "this_stack": {"electron_barrier_ev": 1.703, "hole_barrier_ev": 3.511, "r2scan_gap_at_one_k_point_ev": 1.516}, "mean_of_all_stacks": {"electron_barrier_ev": 1.986, "hole_barrier_ev": 3.224, "percent_with_a_gap": 100.0}, "partly_crystallised": false, "strongest_bragg_peak_of_the_cations": 0.165, "closest_pair_across_without_hydrogen": {"atoms": "Te–O", "angstrom": 3.0}, "hydrogens_on_no_anion": 0, "oxygens_with_two_or_more_hydrogens": 0, "quench_ps": 14.4, "structure_from_learned_potential": {"lattice_angstrom": [[12.271, 0.0, 0.0], [-6.135, 10.627, 0.0], [0.0, 0.0, 25.026]], "sites_fractional": [["Mo", 0.1764, 0.6656, 0.0547], ["Te", 0.8445, 0.3339, 0.9834], ["Te", 0.8446, 0.3342, 0.1271], ["Mo", 0.3445, 0.001, 0.0555], ["Te", 0.0102, 0.6669, 0.9832], ["Te", 0.0116, 0.6662, 0.1272], ["Mo", 0.1787, 0.1677, 0.0558], ["Te", 0.8463, 0.8332, 0.9848], ["Te", 0.8466, 0.8348, 0.1282], ["Mo", 0.3438, 0.5004, 0.0559], ["Te", 0.0117, 0.1669, 0.9839], ["Te", 0.0127, 0.1682, 0.1278], ["Mo", 0.5111, 0.8347, 0.0565], ["Te", 0.1779, 0.4992, 0.983], ["Te", 0.1773, 0.5008, 0.1271], ["Mo", 0.5109, 0.3345, 0.0557], ["Te", 0.1778, 0.0006, 0.9836], ["Te", 0.1795, 0.0014, 0.1277], ["Mo", 0.6796, 0.6682, 0.057], ["Te", 0.3447, 0.3347, 0.9835], ["Te", 0.3448, 0.3345, 0.1276], ["Mo", 0.8466, 0.0009, 0.0564], ["Te", 0.5131, 0.668, 0.9859], ["Te", 0.5105, 0.6674, 0.1279], ["Mo", 0.6779, 0.1681, 0.0557], ["Te", 0.3445, 0.8335, 0.9839], ["Te", 0.3408, 0.8316, 0.1265], ["Mo", 0.8442, 0.5007, 0.0554], ["Te", 0.5117, 0.1682, 0.9836], ["Te", 0.5105, 0.1675, 0.1272], ["Mo", 0.0129, 0.8341, 0.0562], ["Te", 0.677, 0.5012, 0.9842], ["Te", 0.6778, 0.4998, 0.1278], ["Mo", 0.0114, 0.3337, 0.0555], ["Te", 0.68, 0.0009, 0.9851], ["Te", 0.679, 0.0016, 0.1272], ["O", 0.0679, 0.621, 0.7029], ["Hf", 0.5504, 0.2556, 0.6502], ["Hf", 0.3443, 0.9099, 0.6064], ["Hf", 0.3033, 0.4438, 0.4673], ["O", 0.7125, 0.7595, 0.4665], ["O", 0.2339, 0.0045, 0.3876], ["O", 0.1406, 0.3197, 0.7232], ["O", 0.515, 0.9041, 0.6079], ["Al", 0.4628, 0.3852, 0.3849], ["O", 0.9303, 0.3703, 0.6485], ["Al", 0.8556, 0.0277, 0.7345], ["Hf", 0.3247, 0.0066, 0.7244], ["O", 0.4844, 0.177, 0.7361], ["O", 0.6629, 0.1696, 0.4901], ["Hf", 0.0875, 0.682, 0.5431], ["O", 0.9792, 0.2916, 0.4594], ["O", 0.3302, 0.8198, 0.42], ["O", 0.6893, 0.9674, 0.75], ["O", 0.3438, 0.6208, 0.4846], ["O", 0.4313, 0.1064, 0.3167], ["O", 0.2835, 0.8446, 0.6802], ["O", 0.5406, 0.9799, 0.3407], ["Hf", 0.0222, 0.8995, 0.771], ["Al", 0.9838, 0.7012, 0.4351], ["O", 0.8607, 0.3967, 0.4484], ["Hf", 0.9133, 0.5653, 0.8132], ["Hf", 0.6449, 0.0415, 0.5526], ["Hf", 0.0412, 0.9454, 0.3692], ["Hf", 0.8712, 0.8125, 0.512], ["O", 0.6903, 0.7952, 0.8755], ["O", 0.2669, 0.1526, 0.7391], ["O", 0.3375, 0.4387, 0.5518], ["O", 0.5659, 0.3484, 0.8085], ["O", 0.358, 0.2756, 0.3341], ["O", 0.8789, 0.1918, 0.733], ["Hf", 0.4908, 0.1869, 0.4978], ["Hf", 0.6678, 0.29, 0.7725], ["Al", 0.8295, 0.2517, 0.4865], ["Hf", 0.8032, 0.7456, 0.8393], ["O", 0.33, 0.1555, 0.5252], ["O", 0.4658, 0.0673, 0.4312], ["O", 0.8304, 0.8749, 0.7611], ["O", 0.8171, 0.632, 0.6754], ["O", 0.8194, 0.102, 0.5127], ["O", 0.0957, 0.6367, 0.8131], ["Al", 0.014, 0.3754, 0.5848], ["O", 0.9086, 0.7128, 0.776], ["O", 0.3198, 0.6218, 0.3306], ["Al", 0.5419, 0.7738, 0.8668], ["O", 0.4288, 0.9959, 0.5301], ["O", 0.7728, 0.1158, 0.6182], ["O", 0.1761, 0.8778, 0.7709], ["O", 0.8146, 0.3664, 0.8347], ["O", 0.0076, 0.7673, 0.5025], ["O", 0.1878, 0.3471, 0.3125], ["O", 0.7251, 0.4241, 0.6187], ["Al", 0.5447, 0.122, 0.3696], ["O", 0.4969, 0.2971, 0.431], ["Al", 0.0739, 0.922, 0.619], ["O", 0.0181, 0.0975, 0.7635], ["O", 0.5015, 0.5262, 0.4757], ["O", 0.6303, 0.1204, 0.808], ["O", 0.3037, 0.8438, 0.3176], ["O", 0.5505, 0.8958, 0.4871], ["O", 0.1012, 0.4995, 0.5316], ["O", 0.6487, 0.3797, 0.5082], ["O", 0.0934, 0.9549, 0.6891], ["Hf", 0.2995, 0.5898, 0.568], ["Al", 0.5535, 0.9497, 0.7887], ["O", 0.9606, 0.9988, 0.5222], ["O", 0.6009, 0.193, 0.5811], ["O", 0.949, 0.6082, 0.5964], ["O", 0.2667, 0.3047, 0.6487], ["Al", 0.2336, 0.8599, 0.3767], ["O", 0.5504, 0.7396, 0.3928], ["Al", 0.7291, 0.3467, 0.561], ["O", 0.5719, 0.3969, 0.7022], ["O", 0.8447, 0.8125, 0.335], ["O", 0.4375, 0.4926, 0.7197], ["O", 0.7227, 0.9008, 0.5752], ["O", 0.0089, 0.3112, 0.8288], ["Hf", 0.0091, 0.1504, 0.4744], ["O", 0.0262, 0.2377, 0.5724], ["Hf", 0.4113, 0.5685, 0.796], ["Al", 0.8165, 0.2199, 0.6734], ["O", 0.6331, 0.7548, 0.6923], ["O", 0.3529, 0.3915, 0.8119], ["Hf", 0.9003, 0.5137, 0.6728], ["O", 0.5388, 0.9184, 0.8661], ["O", 0.1692, 0.4677, 0.4184], ["O", 0.0635, 0.6228, 0.4614], ["O", 0.2691, 0.7377, 0.5638], ["O", 0.3897, 0.6389, 0.6398], ["O", 0.8243, 0.5925, 0.4175], ["O", 0.9165, 0.8222, 0.596], ["O", 0.4124, 0.6241, 0.8699], ["Al", 0.4329, 0.9747, 0.2897], ["O", 0.6174, 0.5084, 0.3742], ["Hf", 0.5762, 0.7751, 0.621], ["Hf", 0.7058, 0.402, 0.4245], ["O", 0.2831, 0.5892, 0.7492], ["O", 0.0208, 0.0755, 0.4066], ["Al", 0.0402, 0.4646, 0.4583], ["Al", 0.663, 0.808, 0.7579], ["Al", 0.0217, 0.2478, 0.7696], ["Al", 0.8229, 0.6516, 0.6053], ["Hf", 0.536, 0.7262, 0.4754], ["Hf", 0.2098, 0.7199, 0.7508], ["O", 0.4709, 0.3374, 0.5901], ["O", 0.8184, 0.4612, 0.7458], ["Hf", 0.4257, 0.3212, 0.7607], ["Hf", 0.1318, 0.1487, 0.6887], ["O", 0.4051, 0.9168, 0.7661], ["O", 0.6895, 0.2396, 0.6924], ["O", 0.9163, 0.8193, 0.429], ["O", 0.6346, 0.647, 0.7814], ["Hf", 0.2741, 0.4696, 0.6827], ["Hf", 0.4263, 0.7828, 0.3613], ["O", 0.5135, 0.6714, 0.5537], ["Al", 0.2446, 0.4718, 0.3574], ["O", 0.4804, 0.973, 0.2263], ["Hf", 0.5549, 0.5075, 0.5525], ["O", 0.9734, 0.8938, 0.8462], ["O", 0.0708, 0.778, 0.3774], ["Hf", 0.2701, 0.2476, 0.5694], ["O", 0.525, 0.7794, 0.7934], ["Hf", 0.6419, 0.5861, 0.7015], ["O", 0.8274, 0.6104, 0.8691], ["O", 0.1666, 0.4679, 0.6208], ["Hf", 0.7341, 0.6903, 0.3961], ["O", 0.1381, 0.0395, 0.305], ["O", 0.6714, 0.2712, 0.3714], ["Al", 0.2909, 0.11, 0.3313], ["Hf", 0.8986, 0.0583, 0.5903], ["O", 0.6184, 0.6065, 0.6226], ["O", 0.3585, 0.444, 0.3921], ["O", 0.9289, 0.0489, 0.6689], ["Al", 0.4346, 0.9326, 0.4679], ["O", 0.1616, 0.8625, 0.5868], ["O", 0.122, 0.0853, 0.6061], ["O", 0.8648, 0.3382, 0.549], ["O", 0.7497, 0.629, 0.5414], ["O", 0.1921, 0.2595, 0.4907], ["O", 0.3859, 0.0772, 0.6444], ["H", 0.5692, 0.0191, 0.2192], ["H", 0.8252, 0.8091, 0.2976], ["H", 0.2945, 0.3005, 0.3229], ["H", 0.1077, 0.2717, 0.3153], ["H", 0.4823, 0.9355, 0.8863], ["H", 0.0801, 0.3586, 0.8516], ["H", 0.6731, 0.1342, 0.8417], ["H", 0.8755, 0.3365, 0.8364]]}, "structure_after_r2scan": {"lattice_angstrom": [[12.271, 0.0, 0.0], [-6.135, 10.627, 0.0], [0.0, 0.0, 25.026]], "sites_fractional": [["Mo", 0.1832, 0.6795, 0.0523], ["Te", 0.8525, 0.3513, 0.9815], ["Te", 0.8539, 0.3529, 0.1253], ["Mo", 0.3515, 0.0175, 0.054], ["Te", 0.0184, 0.6839, 0.9809], ["Te", 0.0193, 0.6824, 0.1249], ["Mo", 0.1871, 0.184, 0.0537], ["Te", 0.8553, 0.8505, 0.9828], ["Te", 0.8554, 0.851, 0.1265], ["Mo", 0.3506, 0.5169, 0.0535], ["Te", 0.0196, 0.1829, 0.9819], ["Te", 0.021, 0.1851, 0.1256], ["Mo", 0.5195, 0.8544, 0.0554], ["Te", 0.1852, 0.5147, 0.98], ["Te", 0.1848, 0.5164, 0.1255], ["Mo", 0.5189, 0.3524, 0.0538], ["Te", 0.1868, 0.0178, 0.9813], ["Te", 0.1873, 0.0184, 0.1264], ["Mo", 0.6885, 0.685, 0.0549], ["Te", 0.3526, 0.3516, 0.9812], ["Te", 0.3523, 0.3516, 0.1257], ["Mo", 0.8542, 0.0171, 0.0545], ["Te", 0.5218, 0.6887, 0.9853], ["Te", 0.5187, 0.6846, 0.1259], ["Mo", 0.6871, 0.1861, 0.0543], ["Te", 0.352, 0.8509, 0.9826], ["Te", 0.3458, 0.8461, 0.1247], ["Mo", 0.851, 0.5178, 0.0531], ["Te", 0.5195, 0.1848, 0.9823], ["Te", 0.5187, 0.1851, 0.1255], ["Mo", 0.0222, 0.8518, 0.0541], ["Te", 0.6837, 0.5179, 0.9815], ["Te", 0.686, 0.517, 0.1261], ["Mo", 0.0197, 0.3508, 0.0533], ["Te", 0.6885, 0.0198, 0.9835], ["Te", 0.6885, 0.02, 0.126], ["O", 0.0583, 0.613, 0.7058], ["Hf", 0.5488, 0.2489, 0.6516], ["Hf", 0.3451, 0.9046, 0.6067], ["Hf", 0.2993, 0.4412, 0.4674], ["O", 0.7045, 0.7484, 0.4673], ["O", 0.2321, 0.006, 0.3896], ["O", 0.138, 0.3141, 0.723], ["O", 0.5168, 0.9018, 0.6073], ["Al", 0.4609, 0.3858, 0.3864], ["O", 0.9276, 0.3631, 0.6494], ["Al", 0.8546, 0.0201, 0.7359], ["Hf", 0.3232, 0.9997, 0.7239], ["O", 0.483, 0.1705, 0.7357], ["O", 0.6613, 0.1691, 0.4901], ["Hf", 0.0886, 0.6799, 0.5427], ["O", 0.9779, 0.29, 0.4606], ["O", 0.3289, 0.8193, 0.4208], ["O", 0.6899, 0.9602, 0.7536], ["O", 0.3392, 0.6169, 0.4848], ["O", 0.4283, 0.1068, 0.318], ["O", 0.2792, 0.8366, 0.6792], ["O", 0.5377, 0.9805, 0.3409], ["Hf", 0.023, 0.8942, 0.7708], ["Al", 0.9807, 0.7005, 0.4373], ["O", 0.8602, 0.3961, 0.4494], ["Hf", 0.9148, 0.5596, 0.8111], ["Hf", 0.6431, 0.0406, 0.5522], ["Hf", 0.0386, 0.9446, 0.3705], ["Hf", 0.8634, 0.8114, 0.5139], ["O", 0.6898, 0.7885, 0.8706], ["O", 0.2653, 0.1465, 0.74], ["O", 0.3347, 0.4358, 0.5524], ["O", 0.5623, 0.3413, 0.8085], ["O", 0.355, 0.2752, 0.3365], ["O", 0.8777, 0.1845, 0.7336], ["Hf", 0.4861, 0.1849, 0.4989], ["Hf", 0.6642, 0.282, 0.7734], ["Al", 0.8276, 0.2489, 0.4866], ["Hf", 0.8051, 0.7379, 0.8385], ["O", 0.3227, 0.1486, 0.5247], ["O", 0.4644, 0.0665, 0.4318], ["O", 0.8313, 0.868, 0.7613], ["O", 0.8087, 0.6246, 0.6721], ["O", 0.8154, 0.0972, 0.5128], ["O", 0.0974, 0.6324, 0.8144], ["Al", 0.0112, 0.37, 0.5854], ["O", 0.9096, 0.7074, 0.7739], ["O", 0.3149, 0.6217, 0.3304], ["Al", 0.5387, 0.7634, 0.8686], ["O", 0.4271, 0.9943, 0.5302], ["O", 0.7704, 0.1067, 0.6192], ["O", 0.1763, 0.8712, 0.7707], ["O", 0.8175, 0.3603, 0.8312], ["O", 0.9945, 0.7564, 0.5055], ["O", 0.1906, 0.3466, 0.3132], ["O", 0.7224, 0.4111, 0.6208], ["Al", 0.5424, 0.1213, 0.37], ["O", 0.4944, 0.2971, 0.4325], ["Al", 0.0816, 0.9232, 0.6184], ["O", 0.0182, 0.0924, 0.7642], ["O", 0.4955, 0.5208, 0.4764], ["O", 0.6274, 0.1122, 0.8089], ["O", 0.2999, 0.8463, 0.3188], ["O", 0.5498, 0.8949, 0.488], ["O", 0.0982, 0.4964, 0.5321], ["O", 0.6491, 0.3774, 0.5094], ["O", 0.1004, 0.9526, 0.6885], ["Hf", 0.2974, 0.5859, 0.5691], ["Al", 0.5504, 0.9401, 0.79], ["O", 0.96, 0.9968, 0.5228], ["O", 0.5986, 0.1861, 0.5814], ["O", 0.9521, 0.603, 0.5972], ["O", 0.2671, 0.3013, 0.6493], ["Al", 0.2319, 0.8615, 0.3785], ["O", 0.5436, 0.7416, 0.3935], ["Al", 0.7265, 0.34, 0.5616], ["O", 0.5628, 0.3891, 0.7006], ["O", 0.846, 0.8114, 0.3357], ["O", 0.4334, 0.4878, 0.7212], ["O", 0.7276, 0.8873, 0.5756], ["O", 0.0079, 0.3048, 0.8296], ["Hf", 0.0065, 0.1484, 0.4761], ["O", 0.0233, 0.2317, 0.5722], ["Hf", 0.4042, 0.5607, 0.797], ["Al", 0.8145, 0.2119, 0.6744], ["O", 0.6357, 0.7542, 0.693], ["O", 0.3474, 0.3829, 0.8121], ["Hf", 0.892, 0.5031, 0.6735], ["O", 0.5322, 0.9055, 0.8646], ["O", 0.1656, 0.466, 0.4181], ["O", 0.0633, 0.623, 0.4616], ["O", 0.2698, 0.7349, 0.5632], ["O", 0.3852, 0.6378, 0.641], ["O", 0.8231, 0.5906, 0.4184], ["O", 0.924, 0.8256, 0.5969], ["O", 0.4077, 0.614, 0.8706], ["Al", 0.4298, 0.976, 0.2895], ["O", 0.6162, 0.5076, 0.3758], ["Hf", 0.5743, 0.7696, 0.622], ["Hf", 0.7039, 0.4001, 0.426], ["O", 0.2766, 0.5811, 0.7492], ["O", 0.0168, 0.0727, 0.4085], ["Al", 0.0384, 0.4634, 0.4585], ["Al", 0.6621, 0.7997, 0.7604], ["Al", 0.0209, 0.2418, 0.7705], ["Al", 0.8411, 0.659, 0.6047], ["Hf", 0.5302, 0.7234, 0.4753], ["Hf", 0.2065, 0.7138, 0.7514], ["O", 0.4681, 0.3304, 0.588], ["O", 0.8069, 0.4565, 0.745], ["Hf", 0.4223, 0.3155, 0.7615], ["Hf", 0.1325, 0.1455, 0.6896], ["O", 0.4051, 0.9106, 0.7641], ["O", 0.6879, 0.2318, 0.6935], ["O", 0.9119, 0.8179, 0.4313], ["O", 0.6352, 0.6391, 0.7804], ["Hf", 0.2723, 0.4659, 0.6833], ["Hf", 0.4216, 0.7834, 0.3601], ["O", 0.5078, 0.6711, 0.5534], ["Al", 0.2422, 0.4718, 0.3573], ["O", 0.4778, 0.9706, 0.2268], ["Hf", 0.5497, 0.5042, 0.5539], ["O", 0.976, 0.8862, 0.8456], ["O", 0.069, 0.7798, 0.3804], ["Hf", 0.2675, 0.2445, 0.5694], ["O", 0.5199, 0.7684, 0.7935], ["Hf", 0.6356, 0.58, 0.7005], ["O", 0.8295, 0.6016, 0.8669], ["O", 0.1636, 0.4617, 0.6211], ["Hf", 0.7349, 0.6886, 0.3966], ["O", 0.1355, 0.0386, 0.3069], ["O", 0.6688, 0.2706, 0.3727], ["Al", 0.2884, 0.1101, 0.333], ["Hf", 0.897, 0.0512, 0.5921], ["O", 0.588, 0.592, 0.6251], ["O", 0.3575, 0.4463, 0.3923], ["O", 0.9293, 0.0426, 0.6701], ["Al", 0.4342, 0.932, 0.4682], ["O", 0.1639, 0.8601, 0.5848], ["O", 0.1228, 0.0835, 0.6064], ["O", 0.8621, 0.3315, 0.5499], ["O", 0.745, 0.6292, 0.5479], ["O", 0.19, 0.2572, 0.4912], ["O", 0.3841, 0.0711, 0.644], ["H", 0.5652, 0.0176, 0.2171], ["H", 0.829, 0.8056, 0.2979], ["H", 0.2909, 0.2998, 0.3251], ["H", 0.1079, 0.2777, 0.3065], ["H", 0.5074, 0.9477, 0.8901], ["H", 0.0735, 0.3413, 0.8559], ["H", 0.6835, 0.1285, 0.8387], ["H", 0.8775, 0.3302, 0.8367]]}, "definitions": "The barrier for holes is the channel's valence edge less the insulator's, and that for electrons is the insulator's conduction edge less the channel's. By our own rule, the glass's valence edge passes over one filled level for every 20 anions, which in oxides usually puts it 0.2 to 0.7 eV under the highest, and with nitrogen can put it further. Its conduction edge passes over up to as many empty levels that are spread over fewer than ten atoms.", "run_times": ["r²SCAN and HSE06 on the channel in our DFT code, 2 runs (3 to 12 atoms): 17 to 235 s each on 16 vCPUs (AMD EPYC, Intel Xeon).", "melt, quench and vibrations of the glass with PET-MAD, 6 runs (112 atoms): 1,629 to 2,533 s each on 4 vCPUs (AMD EPYC).", "r²SCAN relaxation of the glass in our DFT code, 6 runs (112 atoms): 223 to 724 s each on 16 vCPUs (AMD EPYC, Intel Xeon).", "levels of the glass in our DFT code, once with HSE06 and twice with dielectric-dependent PBE0, 6 runs (112 atoms): 414 to 774 s each on 16 vCPUs (AMD EPYC, Intel Xeon).", "melt and quench of the film with PET-MAD, 16 runs (152 atoms): 2,379 to 5,106 s each on 4 vCPUs (AMD EPYC).", "relaxation of the sheet on the film with PET-MAD and D3, 16 runs (188 atoms): 574 to 881 s each on 4 vCPUs (AMD EPYC).", "r²SCAN+rVV10 relaxation of the stack in our DFT code, 16 runs (188 atoms): 121 to 443 s each on 16 vCPUs (AMD EPYC, Intel Xeon)."]}